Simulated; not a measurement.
{"formula": "Ba3Tb2O5Cl2", "space_group": "I4/mmm", "property": "Bader charges", "method": {"name": "r²SCAN, with Bader's analysis of the density", "program": "our DFT code", "known_error": "In our tests on ten compounds of lanthanides with 4f in the core, our DFT code's charge on the lanthanide was 0.03 to 0.08 e higher than VASP's, and no other element's differed by more."}, "notes": ["A Bader charge is not an oxidation state: in a salt it's usually smaller, and in an alloy it also counts how the atoms share the space.", "Our own script averages the atoms' charges, and gives any maximum of the density on a bond between two like atoms of a non-metal or metalloid to those atoms.", "The remaining notes are on the crystal's structure and ground state.", "Tb is calculated as trivalent, with its 4f electrons held in the core, so their moment and levels are left out. Its PAW file is pslibrary's, regenerated with an added f projector that was set by agreement with VASP.", "Tb's filled 4f level can really lie above the anions' bands, and narrow the gap greatly.", "The gap in r²SCAN is usually too narrow, unless a real 4f level lies inside it."], "values": {"mean_charges_e": {"Ba": 1.57, "Tb": 2.1, "O": -1.45, "Cl": -0.83}, "mean_basin_volumes_Å3": {"Ba": 25.4, "Tb": 13.9, "O": 16.0, "Cl": 31.4}}, "structure": {"cell": {"a": 4.444, "c": 24.975}, "sites": [["Ba", "2a", 0, 0, 0], ["Ba", "4e", 0, 0, 0.162], ["Tb", "4e", 0, 0, 0.4141], ["O", "2b", 0, 0, 0.5], ["O", "8g", 0, 0.5, 0.0975], ["Cl", "4e", 0, 0, 0.2944]], "relaxed_in": "r²SCAN", "starting_structure": "a calculated one from the Open Quantum Materials Database"}, "ground_state": {"method": "r²SCAN", "program": "our DFT code", "energy_above_hull_meV_per_atom": 6, "magnetic_order_without_4f_moments": "none"}, "run_times": {"this_property": ["Our DFT code, r²SCAN single point with Bader charges (12 atoms, 144 k-points): 14 s on 4 vCPUs (AMD EPYC)."]}}